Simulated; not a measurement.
{"fragment": "CCC", "formula": "C3", "face": "Rh(211)", "about": "Part of a survey of atoms and small clusters of C, B, Si and P, some with N or O, which a precursor or co-reactant might leave in the thermal atomic layer deposition of Rh on itself. The slab was cut from the crystal at rev-vdW-DF2's lattice (a = 3.811 Å), and is 8.4 Å thick, with its lowest 50% of atoms held. It has (111) terraces three atoms wide, between (100) steps. In rev-vdW-DF2's tests of this slab with Cl, CO and an adatom, a finer k-mesh than the energies' moved an energy of adsorption by up to 0.02 eV (1.3%), a wider cell (where the site was the same) by 0.006 eV (0.4%), and more held layers by 0.03 eV (1.7%), where the percentages are of those energies' mean size. The clean slab has no moment in rev-vdW-DF2, but r²SCAN+rVV10 has a magnetic state that is 2 meV an atom lower, which isn't used.", "method": "Plane-wave PAW DFT. rev-vdW-DF2 made the structures and vibrations, from starts that learned potentials proposed, and r²SCAN+rVV10, optB88-vdW and RPBE are single points on those structures. optB88-vdW is close kin to rev-vdW-DF2, so their agreement shows little, and RPBE has no dispersion, so it binds large fragments too weakly. A star marks what is adsorbed. Each fragment is alone in its cell on a clean face, where a film that grows is crowded and rough. Energies are electronic, with no zero-point energy unless they say so. The slab is Rh72, with its lowest 36 atoms held, in a cell of 1.07 nm² by 22.5 Å, with a dipole correction. Its k-mesh is 2×2 shifted for structures and 3×3 for energies, which are extrapolated from a Gaussian smearing of 0.2 eV. Each energy had a search for lower electronic states. rev-vdW-DF2's also tested for a magnet, and the other methods have spin only where it found one. Free molecules and solids were relaxed in rev-vdW-DF2 too, in cells and meshes of their own, and each method has one cutoff for them and the slab. Atoms count as bonded within 1.22 times the sum of their covalent radii plus 0.1 Å, and hollows of different stacking aren't told apart. Wavenumbers are with the slab held still, so by the reduced mass the stretch of a bond to one of its atoms is too low, by up to about half where that atom is much the lighter.", "search": "The learned potential PET-MAD relaxed 112 starts, which were made by docking it at random sites. It then tried 64 changes to the lowest. Another learned potential relaxed 144 more starts. DFT relaxed 4 of the proposed structures.", "known_errors": ["Against 9 binding energies of H, O and small molecules on Ru, Rh and Ir, derived from measurements, the mean absolute error was 0.33 eV (29% of the mean size) in rev-vdW-DF2, 0.49 (43%) in r²SCAN+rVV10, 0.33 (29%) in optB88-vdW and 0.29 (25%) in RPBE. In rev-vdW-DF2, all of them were too strong. RPBE's error is mostly that of NH₃ and two alkanes, which it binds too weakly or not at all. In rev-vdW-DF2, 7 differences between them of over 0.2 eV (0.61 on average) were 25% off, and 100% had the right sign. So rev-vdW-DF2 missed our pass mark (0.2 eV and 25%, with differences under 50% off and 85% right in sign). Trends between faces are barely tested. No measured case had a halogen, a precursor or a large ligand, or was on Mo or a compound.", "No measured case had B, Si, P, a bare cluster or a C–C scission, and the error in an energy of formation grows with each atom.", "A random 75 early fragments were searched again, about three times as hard and from another seed. In rev-vdW-DF2 that found a state over 0.1 eV lower (3% of a mean formation energy) in 6 of them, by at most 0.8 eV. The larger ones among them had had about 50 to 65 starts on PET-MAD, where later ones have 112."], "formation_energy_eV": {"reaction": "3 CH4(g) → CCC* + 6 H2(g)", "rev-vdW-DF2": 4.35, "r²SCAN+rVV10": 4.65, "optB88-vdW": 4.52, "RPBE": 5.45, "range": "1.10 eV, 23% of their mean size (0.30 eV without RPBE)", "signs": "agree"}, "formation_energy_per_atom_eV": {"rev-vdW-DF2": 1.45, "r²SCAN+rVV10": 1.55, "optB88-vdW": 1.51, "RPBE": 1.82}, "in_rev-vdW-DF2": {"bonded": "C to 3 Rh (×2); C to 2 Rh", "bonds_to_the_slab_Å": {"C1–Rh(s)": [1.92, 2.05, 2.25], "C2–Rh(s)": [2.11, 2.19], "C3–Rh(s)": [1.96, 2.01, 2.11]}, "own_bonds_Å": {"C1–C2": 1.39, "C2–C3": 1.42}, "bader_charge_e": -0.8, "bader_charges_e": {"C1": -0.3, "C2": -0.19, "C3": -0.3}, "work_function_eV": {"clean": 5.15, "with_it": 5.26}, "d_band_centre_of_the_bonded_atoms_when_clean_eV": -1.78, "largest_move_of_a_slab_atom_Å": 0.15, "wavenumbers_cm-1": "246 322 346 411 431 487 510 1043 1282", "poses_and_their_eV_above_it_on_the_structures_mesh": [["C to 3 Rh (×2); C to 2 Rh", 0.0], ["C to 3 Rh; C to 2 Rh (×2)", 0.04], ["C to 2 Rh (×2); C to 3 Rh", 0.04]], "structure_Å": "C1 0.00 0.00 0.36; C2 -0.61 1.22 0.63; C3 -0.13 2.51 0.30; Rh(s) 1.27 -0.07 -1.25; Rh(s) -2.23 -0.01 0.07; Rh(s) -0.15 -1.89 0.08; Rh(s) -0.84 1.67 -1.50; Rh(s) -0.53 4.22 -0.58; Rh(s) 1.65 2.53 -0.62"}, "run_times": ["a search for a fragment's poses with the learned potential PET-MAD (75 atoms): 428 s on 16 vCPUs (Intel Xeon).", "relaxations with a learned potential, and not DFT (75 atoms): 16 s on one shared H100.", "rev-vdW-DF2 relaxation of a slab, 5 runs (72 to 75 atoms): 34 to 394 s each on 16 vCPUs (AMD EPYC, Intel Xeon).", "rev-vdW-DF2 single point on a slab, with a search for lower electronic states, 4 runs (72 to 75 atoms): 15 to 677 s each on 16 vCPUs (AMD EPYC, Intel Xeon).", "r²SCAN+rVV10 single point on a slab, with a search for lower electronic states, 2 runs (72 to 75 atoms): 139 to 285 s each on 16 vCPUs (AMD EPYC, Intel Xeon).", "optB88-vdW single point on a slab, with a search for lower electronic states, 2 runs (72 to 75 atoms): 33 to 144 s each on 16 vCPUs (AMD EPYC, Intel Xeon).", "RPBE single point on a slab, with a search for lower electronic states, 2 runs (72 to 75 atoms): 38 to 78 s each on 16 vCPUs (AMD EPYC, Intel Xeon).", "rev-vdW-DF2 force constants of an adsorbate by finite differences in the DFT code (75 atoms): 229 s on 16 vCPUs (AMD EPYC)."]}